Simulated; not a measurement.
{"formula": "SrPd4Au8", "space_group": "I4/mmm", "property": "electric field gradients and quadrupole couplings", "method": {"name": "r²SCAN", "program": "our DFT code", "known_error": "These runs use's own PAW data, which differ from the ground state's."}, "notes": ["The gradients are for atoms at rest. Vzz is the tensor's principal value of largest size. A coupling is the size of eQVzz/h, for the isotope's tabulated quadrupole moment Q (Stone, IAEA, INDC(NDS)-0833, 2021). A site's number counts its element's sites in the structure's order.", "Spin–orbit coupling is left out, which can move the gradients at and beside Au. In our tests it moved some heavy elements' by next to nothing, and Bi's in Bi₂Se₃ by over half."], "caution": "Some of these results are doubtful; see the notes after them.", "values": {"sites": {"Sr": {"Vzz_1e21_V_per_m2": 2.11, "asymmetry": 0.0, "isotope": "87Sr", "quadrupole_coupling_size_MHz": 15.5, "highest_NQR_line_MHz": 2.59}, "Pd": {"Vzz_1e21_V_per_m2": -4.73, "asymmetry": 0.57, "isotope": "105Pd", "quadrupole_coupling_size_MHz": 75.5, "highest_NQR_line_MHz": 21.4}, "Au1": {"Vzz_1e21_V_per_m2": 13.2, "asymmetry": 0.95, "Vzz_axis": "at right angles to c (along its bonds to Au and Sr)", "isotope": "197Au", "quadrupole_coupling_size_MHz": 174, "highest_NQR_line_MHz": 99.4}, "Au2": {"Vzz_1e21_V_per_m2": -19.3, "asymmetry": 0.23, "Vzz_axis": "at right angles to c", "isotope": "197Au", "quadrupole_coupling_size_MHz": 256, "highest_NQR_line_MHz": 129}}}, "structure": {"cell": {"a": 9.265, "c": 5.566}, "sites": [["Sr", "2a", 0, 0, 0], ["Pd", "8f", 0.25, 0.25, 0.25], ["Au", "8i", 0.3417, 0, 0], ["Au", "8j", 0.2781, 0.5, 0]], "relaxed_in": "r²SCAN", "starting_structure": "a calculated one from the Alexandria database"}, "ground_state": {"method": "r²SCAN", "program": "our DFT code", "energy_above_hull_meV_per_atom": 23, "magnetic_order": "none"}, "notes_on_the_results": {"notes": ["By Löwdin's projections in our DFT code, Au1's d orbitals hold 9.77 electrons, and dxy + dx²−y² − (dxz + dyz)/2 − dz² is −0.01, with z along the axis of Vzz; Au2's d orbitals hold 9.74 electrons, and dxy + dx²−y² − (dxz + dyz)/2 − dz² is +0.04, with z along the axis of Vzz. These counts move charge from anions to cations, so they compare only between sites with like neighbours, and to about 0.03 electron. A positive imbalance makes Vzz more positive, but uneven p orbitals, which aren't counted, often outweigh it.", "The gradient at Pd is what is left of large parts that cancel. In our repeats of gradients over 0.3 × 10²¹ V/m² that passed our other checks, our DFT code's and VASP's sizes differed by over a quarter at 3 of 36 sites of Pd.", "The gradient at Au1 and Au2 is less sure than the known error says. Those of linear gold(I) were 11 to 38% too small, and those of square-planar gold(III) up to 1.9 mm/s off, most of all where the measured one is near zero.", "At Sr and Pd, a coarser mesh of k-points may change the gradient by up to a quarter, or by 0.04 × 10²¹ V/m² where it is small.", "Where the asymmetry is near 1, Vzz's sign and axis say little."]}, "run_times": {"this_property": ["Our DFT code, r²SCAN single point with electric field gradients (13 atoms, 768 k-points): 2.8 min on 4 vCPUs (Intel Xeon).", "Our DFT code, r²SCAN single point with electric field gradients on a coarser k-mesh as a check (13 atoms, 360 k-points): 60 s on 4 vCPUs (Intel Xeon).", "Our DFT code, r²SCAN single point (13 atoms, 360 k-points): 48 s on 4 vCPUs (AMD EPYC).", "Together these used 18 vCPU-minutes."]}}